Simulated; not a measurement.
{"step": "Si2Cl6* → SiCl2SiCl3* + Cl*", "covered_by": "Pt*, 28 in the cell, or 17.7 a nm²", "face": "PtSi(011)", "about": "Part of a network of reactions for the thermal atomic layer deposition of PtSi on itself. The slab was cut from the crystal at rev-vdW-DF2's lattice (a = 5.657, b = 3.626, c = 5.967 Å), and is 8.2 Å thick, with its lowest 50% of atoms held and Si outermost. In rev-vdW-DF2 it had the lowest surface energy of 37 endings of 9 low-index faces that aren't polar, each in its smallest cell, at chemical potentials midway between those of the film's equilibria with its two neighbouring solids. In rev-vdW-DF2's tests of this slab with Cl, CO and an adatom, a finer k-mesh than the energies' moved an energy of adsorption by up to 0.02 eV (1.4%), and more held layers by 0.11 eV (9.7%), where the percentages are of those energies' mean size.", "method": "Plane-wave PAW DFT in our DFT code. rev-vdW-DF2 made the structures and vibrations, from starts that learned potentials proposed, and r²SCAN+rVV10, optB88-vdW and RPBE are single points on those structures. optB88-vdW is close kin to rev-vdW-DF2, so their agreement shows little. RPBE has no dispersion, so it binds large fragments too weakly, to the slab and to each other. A star marks what is adsorbed. Energies are electronic, with no zero-point energy unless they say so. PET-MAD ran with D3 dispersion. The slab is Pt48Si48, with its lowest 48 atoms held, in a cell of 1.58 nm² by 30 Å, with a dipole correction. Its k-mesh is 2×2 shifted for structures and 2×2 shifted for energies, which are extrapolated from a Gaussian smearing of 0.2 eV. Each energy had a search for lower electronic states. rev-vdW-DF2's also tested for a magnet, and the other methods have spin only where it found one. In a bond or a structure the slab's atoms are marked (s) and the layer's (l), and z is from the slab's highest atom under the layer alone. Atoms count as bonded within 1.22 times the sum of their covalent radii plus 0.1 Å, and hollows of different stacking aren't told apart. Wavenumbers are with the slab held still, so by the reduced mass the stretch of a bond to one of its atoms is too low, by up to about half where that atom is much the lighter. The layer is held still too, so the stretch of a heavy atom's bond to one of its light atoms can be several times too low. The layer serves as the surface. Its atoms stay near their places in the lowest arrangement found in which all touch the slab, and none of the slab's moves by over about 1.8 Å. Each energy is taken against that layer alone. Whatever the equation names is added to the whole layer. Whether such a layer would form, or last at a process's temperature, isn't tested here. Each reactant and product is at its lowest found, in a cell of its own with the whole layer. But Si2Cl6* was sought by landing the free molecule, so a lower form may lie behind a barrier. A path may pass through such a form, and the values still count from the given one.", "the_layer_alone_in_rev-vdW-DF2": {"copies_by_their_bonds": {"Pt to 1 Si": 14, "Pt to 1 Pt and 2 Si": 4, "Pt to 2 Pt and 1 Si": 4, "Pt to 1 Pt and 1 Si": 4, "Pt to 3 Pt and 2 Si": 2}, "contacts_of_bonding_length_between_copies": {"Pt–Pt": 84}, "it_rebuilds_the_face": "It moves atoms of the slab by up to about 1.1 Å."}, "search": "The learned potential PET-MAD began 18 scans and 40 guesses with the bonds half made, and refined the lowest. DFT tried 2 of its lowest paths, and a lower one may exist. Moves between sites are taken to be faster than the step.", "known_errors": ["Against 15 barriers of small molecules on Ru, Rh, Ir and NiAl, derived from measurements (three are those of functionals that match molecular beams, one of them RPBE), the mean absolute error was 0.41 eV (46% of the mean size) in rev-vdW-DF2, 0.50 (55%) in r²SCAN+rVV10, 0.35 (39%) in optB88-vdW and 0.16 (18%) in RPBE. On average rev-vdW-DF2 put the 7 from the gas 0.56 eV (77%) too low, the 5 splittings on the surface 0.29 eV (31%) too low and the 3 recombinations 0.28 eV (22%) too high. In rev-vdW-DF2, 29 differences between them of over 0.2 eV (0.87 on average) were 58% off, and 86% had the right sign. So rev-vdW-DF2 missed our pass mark (0.2 eV and 25%, with differences under 50% off and 85% right in sign). RPBE met it. Trends between faces are barely tested. No measured case had a halogen, a precursor or a large ligand, or was on Mo or a silicide.", "That check is of clean faces. Among spectators only two values were checked, water's binding among O on Ru and CO's barrier to burning among O on Rh (with 0.44 of a layer, against the measured 0.5), and the mean absolute error was 0.18 eV (20% of the mean size) in rev-vdW-DF2, 0.33 (37%) in r²SCAN+rVV10, 0.18 (21%) in optB88-vdW and 0.27 (30%) in RPBE. These are too few for a pass.", "A lower arrangement may exist. A fragment that is no step's reactant has seldom had such a start.", "Of 161 random states and tops on covered faces, a search twice as long from another seed found one lower by over 0.1 eV for 29 (18%), by 1.12 eV at most, and only a higher one for 25. It found one for 1 of the 2 that had none.", "In 14 random cases with no spin in the narrower cells, VASP's r²SCAN+rVV10 gave the saddles' heights over their two ends within 0.008 eV of this program's on average (1.0% of their mean size), and 0.04 eV at worst."], "outcome": "The top is a saddle that was converged on DFT's forces, with a negative curvature along its mode. DFT relaxations from its two sides gave the structures before and after it. Those could stop at 0.05 eV/Å, so either may be a shelf and no true minimum.", "top_above_the_reactants_eV": {"covered": {"rev-vdW-DF2": 0.15, "r²SCAN+rVV10": 0.2, "optB88-vdW": 0.15, "RPBE": 0.35, "range": "0.20 eV, 94% of their mean size (0.05 eV without RPBE)"}, "clean": {"rev-vdW-DF2": 0.41, "r²SCAN+rVV10": 0.38, "optB88-vdW": 0.46, "RPBE": 0.84}}, "top_above_the_free_molecule_eV": {"covered": {"rev-vdW-DF2": -0.62, "r²SCAN+rVV10": -0.83, "optB88-vdW": -0.78, "RPBE": 0.92, "range": "1.75 eV, 222% of their mean size (0.21 eV without RPBE)", "signs": "differ, but only by RPBE's"}, "clean": {"rev-vdW-DF2": -0.1, "r²SCAN+rVV10": -0.19, "optB88-vdW": -0.21, "RPBE": 1.19}}, "rise_of_the_top_from_the_clean_face_eV": {"rev-vdW-DF2": -0.52, "r²SCAN+rVV10": -0.64, "optB88-vdW": -0.57, "RPBE": -0.26, "range": "0.38 eV, 76% of their mean size (0.12 eV without RPBE)", "signs": "agree"}, "rates": {"about": "By transition-state theory, at kT/h over the highest in free energy of the top and the two sides, with no tunnelling, diffusion or count of equivalent paths. Where two fragments meet, a constant is per site, and is to be multiplied by both coverages. The adsorbate's atoms vibrate harmonically on a rigid slab, with imaginary modes and those under 50 cm⁻¹ raised to that, which understates the entropy of what is loosely bound. They leave out the layer's own vibrations and the entropy of its arrangements. The products apart have no energy here, so no rise to them is counted.", "°C": [200, 300, 400], "forward": {"rev-vdW-DF2_zero_point_change_to_the_top_eV": -0.01, "rev-vdW-DF2_prefactor_over_the_top_at_300_°C_per_s": "8.8e+11", "log10_rate_constant_per_s": {"rev-vdW-DF2": [10.5, 10.8, 10.9], "r²SCAN+rVV10": [9.9, 10.3, 10.5], "optB88-vdW": [10.4, 10.7, 10.9], "RPBE": [8.3, 8.9, 9.4], "range": [2.2, 1.9, 1.5], "range_without_RPBE": [0.6, 0.5, 0.4]}}, "from_the_gas": {"about": "Of an ideal gas that is trapped at every collision, and then either leaves or takes this step, on 15 sites a nm².", "collisions_per_site_and_s_at_10_Pa": [4900.0, 4500.0, 4100.0], "log10_chance_per_collision": {"rev-vdW-DF2": [0.0, -0.3, -0.7], "r²SCAN+rVV10": [0.0, 0.0, 0.0], "optB88-vdW": [0.0, 0.0, -0.1], "RPBE": [-15.4, -13.5, -12.2], "range": [15.4, 13.5, 12.2], "range_without_RPBE": [0.0, 0.3, 0.7]}}}, "in_rev-vdW-DF2": {"apart": {"Si2Cl6*": "Cl to 1 Pt", "Cl*": "Cl to 2 Pt"}, "along_the_path": {"before": {"eV_against_the_top_on_the_structures_mesh": -0.12, "parting_Si5–Cl6_Å": 2.08, "bonded": "Cl to 1 Pt"}, "top": {"eV_against_the_top_on_the_structures_mesh": 0.0, "parting_Si5–Cl6_Å": 2.12, "bonded": "Cl to 1 Pt (×2); Si to 1 Pt"}, "after": {"eV_against_the_top_on_the_structures_mesh": -0.97, "parting_Si5–Cl6_Å": 3.93, "bonded": "Cl to 1 Pt (×2); Si to 2 Pt; Cl to 2 Pt"}}, "at_the_top": {"bonds_to_the_slab_Å": {"Cl4–Pt(l)": [2.67], "Si5–Pt(l)": [2.84], "Cl6–Pt(l)": [2.49]}, "own_bonds_Å": {"Cl1–Si2": 2.06, "Si2–Cl3": 2.05, "Si2–Cl4": 2.09, "Si2–Si5": 2.36, "Si5–Cl6": 2.12, "Si5–Cl7": 2.08, "Si5–Cl8": 2.05}, "bader_charge_e": 0.07, "bader_charges_e": {"Cl1": -0.7, "Si2": 2.07, "Cl3": -0.7, "Cl4": -0.66, "Si5": 2.08, "Cl6": -0.6, "Cl7": -0.71, "Cl8": -0.71}, "work_function_eV": {"the_layer_alone": 5.58, "with_it": 5.34}, "wavenumbers_cm-1": "41i 22 26 28 43 48 63 81 100 116 125 144 160 173 190 202 226 303 408 476 512 537 554 564", "structure_Å": "Cl1 0.00 0.00 4.05; Si2 0.18 -1.78 5.06; Cl3 -0.66 -1.47 6.91; Cl4 -1.01 -3.26 4.19; Si5 2.45 -2.39 5.27; Cl6 3.45 -4.01 4.33; Cl7 2.48 -3.11 7.22; Cl8 3.64 -0.72 5.25; Pt(l) 0.21 -4.42 2.11; Pt(l) 2.32 -2.80 2.46"}}, "notes": ["Si2Cl6* is bound differently on the clean face (no bond to the slab), so the two faces' values are of unlike states.", "Si2Cl6* is taken as it lands from the gas, with no full bond from its Si to the slab. A form with one may be much lower, and may be the one in which it lands on another face.", "In RPBE the reactant lies above the free molecule at this structure, so barriers and rates from that state mean little there."], "run_times": ["a search for a fragment's layers with the learned potential PET-MAD (128 atoms): 9,086 s on 16 vCPUs (AMD EPYC).", "anneals by molecular dynamics, and relaxations with a learned potential, and not DFT (124 atoms): 121 s on one shared H100.", "relaxations with a learned potential, and not DFT (124 atoms): 1 s on one shared H100.", "rev-vdW-DF2 relaxation of a slab in our DFT code, 5 runs (124 atoms): 215 to 484 s each on 16 vCPUs (AMD EPYC).", "rev-vdW-DF2 single point on a slab in our DFT code, with a search for lower electronic states, 4 runs (124 to 132 atoms): 56 to 1,836 s each on 16 vCPUs (AMD EPYC, Intel Xeon).", "a search for a fragment's poses with the learned potential PET-MAD (132 atoms): 1,239 s on 16 vCPUs (Intel Xeon).", "a search for a step's saddles with the learned potential PET-MAD (132 atoms): 1,266 s on 16 vCPUs (AMD EPYC).", "rev-vdW-DF2 search for a saddle and its ends in our DFT code, with the learned potential PET-MAD choosing the steps (132 atoms): 2,412 s on 16 vCPUs (Intel Xeon).", "r²SCAN+rVV10 single point on a slab in our DFT code, with a search for lower electronic states, 2 runs (124 to 132 atoms): 268 to 1,086 s each on 16 vCPUs (AMD EPYC, Intel Xeon).", "optB88-vdW single point on a slab in our DFT code, with a search for lower electronic states, 2 runs (124 to 132 atoms): 106 to 118 s each on 16 vCPUs (Intel Xeon).", "RPBE single point on a slab in our DFT code, with a search for lower electronic states, 2 runs (124 to 132 atoms): 57 to 224 s each on 16 vCPUs (AMD EPYC, Intel Xeon).", "rev-vdW-DF2 force constants of an adsorbate by finite differences in our DFT code, 2 runs (132 atoms): 798 to 1,139 s each on 16 vCPUs (AMD EPYC, Intel Xeon)."]}